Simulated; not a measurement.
{"formula": "LuTiO3Cl", "space_group": "C2/m", "property": "refractive index and optical absorption", "method": {"name": "r²SCAN by independent particles, moved to HSE06's gap, without excitons, local fields, phonons or spin–orbit coupling", "program": "dft", "known_error": "In our tests on 54 crystals with direct gaps over 1.2 eV, it missed the refractive index measured below the gap by 3% on average, while Abbe numbers were about a quarter too high, and absorption near the edge was often only half the measured."}, "notes": ["r²SCAN puts lutetium's filled 4f level too high, so it may form the valence top here or mix into it, where a real crystal's doesn't.", "The onsets share the error of HSE06's gap. In our tests on 35 oxides of early transition metals to which it gave over 4 eV, HSE06's gap was always wider than the measured one, mostly an edge of absorption, by 1.0 eV on average.", "Coordinates of k are in the reciprocal axes of the conventional cell.", "The remaining notes are on the crystal's structure and ground state.", "In a wide-gap oxide of Ti, V, Nb, Ta, Mo or W, the gap in r²SCAN is typically 0 to 15% below the measured edge of absorption, by our tests."], "values": {"refractive_index_at_long_wavelengths": 2.04, "electronic_permittivity": 4.16, "refractive_index_at_589_nm": 2.09, "refractive_index_at_589_nm_by_polarisation": {"at 43° from c": 2.06, "along b": 2.08, "at 26° from a": 2.12}, "birefringence_at_long_wavelengths": 0.06, "birefringence_at_589_nm": 0.068, "abbe_number": 32, "onset_of_direct_absorption_at_1_per_μm_eV": 4.87, "onset_above_band_gap_eV": 0.05, "onset_of_direct_absorption_at_10_per_μm_eV": 5.33, "direct_absorption_at_589_nm_per_μm": 0, "efficiency_of_an_ideal_solar_cell_0.5_μm_thick_by_direct_absorption_percent": 0.0}, "structure": {"cell": {"a": 9.798, "b": 3.832, "c": 9.617, "beta": 106.55}, "sites": [["Lu", "4i", 0.2262, 0, 0.2034], ["Ti", "4i", 0.3824, 0, 0.5731], ["O", "4i", 0.1692, 0, 0.4333], ["O", "4i", 0.3484, 0, 0.7542], ["O", "4i", 0.422, 0, 0.3734], ["Cl", "4i", 0.1141, 0, 0.9066]], "relaxed_in": "r²SCAN", "starting_structure": "a calculated one from the Materials Project"}, "ground_state": {"method": "r²SCAN", "program": "dft", "energy_above_hull_meV_per_atom": 0, "magnetic_order": "none"}, "notes_on_the_results": {"notes": ["Every transition is moved up by 1.23 eV, which makes the least direct gap 4.85 eV, as in HSE06. The band gap in HSE06 is 4.81 eV, and without phonons nothing is absorbed between the two.", "The transition across r²SCAN's least direct gap, at a point near k = (0.49, 0, −0.57), is weak: its Kane energy 2|p|²/m is 0.11 eV, as a mean over polarisations. The first transition at that point whose mean Kane energy is 1 eV or more lies 2.99 eV higher.", "Some polarisation reaches 1 per μm at 4.85 eV, and at 5.32 eV all of them do, a spread of 0.47 eV. The first polarisation lies along b and the last at 36° from a, 90° apart.", "Up to 12 eV, the mean ε₂, smoothed by 0.1 eV, has peaks of 4.6 at 6.0 eV and 6.5 at 8.8 eV."]}, "run_times": {"this_property": ["HSE06 single point with band energies (12 atoms, 36 k-points, bands at 4 k-points): 13 s on 16 vCPUs (Intel Xeon).", "r²SCAN single point with independent-particle optics (12 atoms, 96 k-points, 48-point k-mesh for the optics, 120 bands, k·p interpolation between the k-points): 99 s on 4 vCPUs (Intel Xeon).", "r²SCAN single point with independent-particle optics (12 atoms, 96 k-points, 1 k-point for the optics, 42 empty bands): 26 s on 4 vCPUs (Intel Xeon).", "Together these used 12 vCPU-minutes."]}}